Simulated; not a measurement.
{"formula": "NiFeNbO4F2", "space_group": "Pm", "property": "band gap and magnetic moments under pressure", "method": {"name": "r²SCAN+U (U = 2.4 eV on Ni and 2.5 eV on Fe), from cells of slightly less and more volume with the shape and atoms relaxed, at 0 K", "program": "dft", "known_error": "In our tests of r²SCAN on nine mostly stiff crystals without moments, the gap's dE/d ln V was on average 1.0 eV from the measured one and its dE/dP 7 meV per GPa, though a soft crystal's error per GPa can be many times that, and those tests say nothing of a magnet's slopes."}, "notes": ["The remaining notes are on the crystal's structure and ground state.", "In our tests on oxides, the gap in r²SCAN with a U missed measured ones by 0.5 eV on average, and was about as often too wide as too narrow.", "r²SCAN+U can choose the wrong magnetic order, or give one to a crystal that really has none."], "caution": "Some of these results are doubtful; see the notes after them.", "structure": {"cell": {"a": 4.686, "b": 3.07, "c": 14.023, "beta": 90.35}, "sites": [["Ni", "1a", 0, 0, 0], ["Ni", "1b", 0.4931, 0.5, 0.8321], ["Fe", "1a", 0.9708, 0, 0.6538], ["Fe", "1a", 0.9786, 0, 0.3204], ["Nb", "1b", 0.4832, 0.5, 0.1567], ["Nb", "1b", 0.4764, 0.5, 0.4912], ["O", "1a", 0.3005, 0, 0.2295], ["O", "1a", 0.2993, 0, 0.5651], ["O", "1a", 0.69, 0, 0.1017], ["O", "1a", 0.6852, 0, 0.4361], ["O", "1b", 0.1903, 0.5, 0.3996], ["O", "1b", 0.2021, 0.5, 0.0633], ["O", "1b", 0.7922, 0.5, 0.2669], ["O", "1b", 0.7918, 0.5, 0.6], ["F", "1a", 0.2948, 0, 0.8932], ["F", "1a", 0.6967, 0, 0.7649], ["F", "1b", 0.1833, 0.5, 0.7299], ["F", "1b", 0.7973, 0.5, 0.9303]], "relaxed_in": "r²SCAN+U (U = 2.4 eV on Ni and 2.5 eV on Fe)", "starting_structure": "a calculated one from the Materials Project"}, "values": {"gap_slope_with_pressure_meV_per_GPa": -23.9, "gap_slope_with_log_volume_eV": 3.79, "least_direct_gap_slope_with_log_volume_eV": null, "log_moment_slope_with_log_volume": 0.04, "hydrostatic_bulk_modulus_GPa": 159}, "ground_state": {"method": "r²SCAN+U", "program": "dft", "energy_above_hull_meV_per_atom": 33, "band_gap_eV": 2.33, "magnetic_order": "antiferromagnetic"}, "notes_on_the_results": {"notes": ["With 2% less and more volume (steps of 0.02 in ln V), and the shape and atoms relaxed, in the same magnetic order, the pressure changes by +3.35 and −2.99 GPa, which is a bulk modulus of 159 GPa. Each 1% of volume changes a by 0.40%, b by 0.15% and c by 0.45%, and the angles too.", "The r²SCAN+U gap changes by −75 meV when squeezed and by +77 meV when stretched, so dE/d ln V is 3.79 eV and dE/dP is −23.9 meV per GPa.", "The least direct gap changes by −46 meV when squeezed and by +37 meV when stretched. Those make no single slope. The squeezed side alone gives a dE/d ln V of 2.31 eV and the stretched side 1.85, and neither counts as a result.", "The integral of the spin density's size, which is 0.72 μB per atom, changes by −0.09% when squeezed and by +0.08% when stretched, so d ln m/d ln V is 0.04."]}, "run_times": {"this_property": ["r²SCAN+U relaxation in a fixed cell, 9 runs (36 atoms, 96 k-points, spin-polarised): from 1.7 min (2 steps) to 7.4 min (7 steps) on 16 vCPUs (AMD EPYC), summing to 54 min.", "r²SCAN+U single point with band energies, 3 runs (36 atoms, 96 k-points, spin-polarised): from 1.9 min (bands at 53 k-points) to 2.4 min (bands at 69 k-points) on 16 vCPUs (AMD EPYC), summing to 6.4 min.", "Together these used 16 vCPU-hours."]}}